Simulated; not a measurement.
{"formula": "InVO4", "space_group": "Cmcm", "property": "surface energy and band edges", "of": {"face": "(1 1 0)", "termination": "O, with V at 1.77 Å and 2 O at 2.31 Å beneath it as cut"}, "method": {"name": "r²SCAN on a slab, with HSE06 for the band edges that are marked so", "program": "dft", "known_error": "In our tests on ten faces, ionisation energies were on average 0.4 eV off in HSE06 and 0.8 in r²SCAN, and up to 1.1 and 1.7 too low (MgO), and seven faces' affinities 0.3 and 0.4 eV off on average, and up to 0.9 and 1.2; the surface energy is untested."}, "notes": ["The band edges are the crystal's own, and leave out the face's states in the gap.", "The cut isn't flat, but goes round some atoms.", "The cut breaks 11.7 In–O (2.18 Å) bonds per nm², for the two new faces together.", "The slab is bare and stoichiometric. A learned potential (PET-OMat) chose its cut and starting positions, from which r²SCAN relaxed it, with its middle held. A reconstruction may have been missed.", "The remaining notes are on the crystal's structure and ground state.", "In our tests on thirteen oxides of pentavalent V, the gap in r²SCAN was from 13% narrower than the measured one to 30% wider, and more often wider."], "structure": {"cell": {"a": 5.745, "b": 8.523, "c": 6.645}, "sites": [["In", "4a", 0, 0, 0], ["V", "4c", 0, 0.3599, 0.25], ["O", "8f", 0, 0.248, 0.0458], ["O", "8g", 0.2431, 0.9752, 0.25]], "relaxed_in": "r²SCAN", "starting_structure": "a measured one from the Crystallography Open Database", "slab": {"atoms": 60, "thickness_A": 23.8, "surface_cell": {"a": 5.14, "b": 6.64, "gamma": 90.0}}}, "values": {"surface_energy_J_per_m2": 1.28, "ionisation_energy_eV": 10.42, "electron_affinity_eV": 6.82, "ionisation_energy_hse06_eV": 11.19, "electron_affinity_hse06_eV": 6.48, "gap_at_face_eV": 2.06, "filled_surface_states_above_valence_top_eV": 1.39, "empty_surface_states_below_conduction_bottom_eV": 0.15, "tensile_surface_stress_averaged_over_directions_N_per_m": -0.4, "outer_atoms_move_out_from_slab_middle_A": {"O": -0.18}}, "ground_state": {"method": "r²SCAN", "program": "dft", "energy_above_hull_meV_per_atom": 0, "magnetic_order": "none"}, "notes_on_the_results": {"notes": ["Another cut of this face gives 1.31 J/m²."]}, "run_times": {"this_property": ["The learned potential PET-OMat, screening and relaxations of candidate slabs, 3 runs (at most 128 atoms): from 2.1 min (1 face) to 8.7 min (13 faces) on 16 vCPUs (AMD EPYC), summing to 14 min.", "r²SCAN relaxation in a fixed cell, 8 runs (cell with vacuum): from 35 s (36 atoms, 12 k-points, 5 steps) to 5.4 min (60 atoms, 9 k-points, 9 steps) on 16 vCPUs, summing to 18 min.", "r²SCAN single point, 8 runs (cell with vacuum): from 16 s (48 atoms, 6 k-points) to 2.4 min (60 atoms, 16 k-points) on 16 vCPUs, summing to 7.9 min.", "r²SCAN single point, 7 runs: from 6 s (12 atoms, 96 k-points) to 57 s (36 atoms, 16 k-points, cell with vacuum) on 4 vCPUs (AMD EPYC), summing to 2.5 min.", "r²SCAN single point with band energies, 4 runs (cell with vacuum): from 64 s to 5.4 min (both of those: 60 atoms, 16 k-points, bands at 22 k-points) on 16 vCPUs, summing to 16 min.", "r²SCAN single point with band energies, 2 runs (12 atoms, bands at 1 k-point): 4 s (45 k-points) and 4 s (48 k-points) on 4 vCPUs (AMD EPYC).", "HSE06 single point with band energies (12 atoms, 45 k-points, bands at 1 k-point): 24 s on 16 vCPUs (Intel Xeon).", "HSE06 single point, 4 runs (6 k-points, cell with vacuum): from 4.8 min (36 atoms) to 18 min (48 atoms) on 16 vCPUs, summing to 38 min.", "Together these used 25 vCPU-hours.", "These runs were for 4 cuts of its faces together."]}}